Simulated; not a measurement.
{"formula": "Mg2Ir2Ga", "space_group": "P4/mbm", "property": "plasma frequency and Fermi velocity", "method": {"name": "r²SCAN", "program": "The DFT code and BoltzTraP2 26.3.1", "known_error": "In our tests on 28 metals, its plasma frequencies missed the measured ones by 13% in the median and were mostly too high, most of all in the magnets Fe and FeSn, at 1.7 and 2.6 times the measured."}, "notes": ["BoltzTraP2 interpolated the bands from 315 irreducible k-points. The sums over the Fermi surface are at 300 K, without spin–orbit coupling. The plasma frequency is Drude's, unscreened. All electrons are taken to have one mean free path λ, which isn't calculated. Correlations that make electrons heavier are left out."], "values": {"plasma_frequency_eV": 4.13, "rms_fermi_velocity_1e5_m_per_s": 8.27, "resistivity_times_mean_free_path_1e-16_ohm_m2": 26.0, "lowest_plasma_frequency_eV": 2.73, "highest_plasma_frequency_eV": 6.02, "resistivity_times_mean_free_path_along_best_axis_1e-16_ohm_m2": 12.8, "resistivity_times_mean_free_path_along_worst_axis_1e-16_ohm_m2": 53.3}, "structure": {"cell": {"a": 6.329, "c": 4.18}, "sites": [["Mg", "4g", 0.1647, 0.6647, 0], ["Ir", "4h", 0.36, 0.86, 0.5], ["Ga", "2b", 0, 0, 0.5]], "relaxed_in": "r²SCAN", "starting_structure": "a calculated one from the Open Quantum Materials Database"}, "ground_state": {"method": "r²SCAN", "program": "dft", "energy_above_hull_meV_per_atom": 0, "magnetic_order": "none"}, "notes_on_the_results": {"notes": ["The plasma frequency is 2.73 eV in the ab plane and 6.02 along c, with a root mean square of 4.13. On their own k-mesh, these sums have 0.16 states per eV and atom at the Fermi level.", "The resistivity times λ is 53.3 × 10⁻¹⁶ Ω m² in the ab plane and 12.8 along c, with a harmonic mean of 26.0."]}, "run_times": {"this_property": ["r²SCAN single point with band energies (10 atoms, 300 k-points, bands at 58 k-points): 19 s on 4 vCPUs (AMD EPYC).", "r²SCAN single point with band energies, 4 runs (10 atoms, 300 k-points): from 7 s (bands at 320 k-points) to 11 s (bands at 315 k-points) on 16 vCPUs (AMD EPYC), summing to 37 s.", "BoltzTraP2, band interpolation and Boltzmann transport, 3 runs (10 atoms, 4 bands): from 6 s (135 irreducible k-points) to 7 s (315 irreducible k-points) on 4 vCPUs (AMD EPYC), summing to 20 s.", "Together these used 12 vCPU-minutes."]}}